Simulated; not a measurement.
{"formula": "KNbO(SeO3)2", "space_group": "Cmc2_1", "property": "spin–orbit splittings at the band edges", "method": {"name": "r²SCAN with spin–orbit coupling", "program": "dft", "known_error": "In our tests on 11 semiconductors with no atom heavier than tellurium, r²SCAN's split-off energies were typically 5% under the measured ones (in Carrier and Wei, arXiv:cond-mat/0403409), while its gaps are usually too narrow, and its spin splittings have had only one test against measurement (Sakano et al., arXiv:1205.3005)."}, "notes": ["The bands, and so the gap, were made self-consistent with spin–orbit coupling, with no atom moved.", "Coordinates of k are in the reciprocal axes of the conventional cell.", "The remaining notes are on the crystal's structure and ground state.", "In a wide-gap oxide of Ti, V, Nb, Ta, Mo or W, the gap in r²SCAN+rVV10 is typically 0 to 15% below the measured edge of absorption, by our tests."], "values": {"r²SCAN_gap_without_the_coupling_eV": 3.46, "r²SCAN_gap_with_the_coupling_eV": 3.43, "valence_top_at": "zone-boundary point k = (1, 0, 0)", "conduction_bottom_at": "zone-boundary point k = (1, 0, 0)", "valence_spin_splitting_meV": 0, "valence_spin_splitting_coefficient_α_eV_Å": "under 0.05", "conduction_spin_splitting_meV": 0, "conduction_spin_splitting_coefficient_α_eV_Å": "under 0.05"}, "structure": {"cell": {"a": 10.806, "b": 8.086, "c": 7.403}, "sites": [["K", "4a", 0, 0.0443, 0], ["Nb", "4a", 0, 0.484, 0.4443], ["Se", "8b", 0.2148, 0.257, 0.7208], ["O", "4a", 0, 0.4145, 0.211], ["O", "8b", 0.1287, 0.3295, 0.5354], ["O", "8b", 0.1291, 0.3419, 0.8997], ["O", "8b", 0.1664, 0.0648, 0.7305]], "relaxed_in": "r²SCAN+rVV10", "starting_structure": "a guess, made by putting other elements into another crystal's structure, and relaxing or resizing it with learned potentials"}, "ground_state": {"method": "r²SCAN+rVV10", "program": "dft", "energy_above_hull_meV_per_atom": 0, "magnetic_order": "none"}, "notes_on_the_results": {"notes": ["Without the coupling, neither edge is a threefold level that lies clear of the other bands, so no split-off energy is given.", "Spins at the valence edge: the band's two branches lie within 1 meV of each other. Near the zone-boundary point k = (1, 0, 0) they have no splitting that is linear in k, or one with a coefficient under 0.05 eV Å. The fit gives about 0.015, which is too small to be resolved here.", "Spins at the conduction edge: the band's two branches lie within 1 meV of each other. Near the zone-boundary point k = (1, 0, 0) they have no splitting that is linear in k, or one with a coefficient under 0.05 eV Å. The fit gives about 0.026, which is too small to be resolved here."]}, "run_times": {"this_property": ["r²SCAN single point, 2 runs (22 atoms): 15 s (36 k-points) and 37 s (128 k-points) on 4 vCPUs (Intel Xeon).", "r²SCAN single point with band energies, 2 runs (22 atoms, 36 k-points): 8 s (bands at 58 k-points) and 12 s (bands at 29 k-points) on 16 vCPUs.", "r²SCAN+SOC single point with band energies (22 atoms, 36 k-points, with a search for the band edges over many further k-points): 84 s on 16 vCPUs (Intel Xeon).", "Together these used 31 vCPU-minutes."]}}